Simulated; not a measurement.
{"formula": "KScH2As2O8", "space_group": "C2/c", "property": "band gap under pressure", "method": {"name": "r²SCAN, from cells of slightly less and more volume with the shape and atoms relaxed, at 0 K", "program": "dft", "known_error": "In our tests of r²SCAN on nine mostly stiff crystals without moments, the gap's dE/d ln V was on average 1.0 eV from the measured one and its dE/dP 7 meV per GPa, though a soft crystal's error per GPa can be many times that."}, "notes": ["The remaining notes are on the crystal's structure and ground state.", "The gap in r²SCAN is typically 20 to 30% too narrow, by our tests."], "caution": "Some of these results are doubtful; see the notes after them.", "structure": {"cell": {"a": 8.42, "b": 10.579, "c": 9.198, "beta": 109.72}, "sites": [["K", "4c", 0.25, 0.25, 0], ["Sc", "4e", 0, 0.1406, 0.25], ["H", "8f", 0.1837, 0.4857, 0.5444], ["As", "8f", 0.2235, 0.0968, 0.6393], ["O", "8f", 0.0523, 0.1363, 0.4899], ["O", "8f", 0.1389, 0.4867, 0.4297], ["O", "8f", 0.1824, 0.0031, 0.7696], ["O", "8f", 0.1832, 0.2742, 0.2656]], "relaxed_in": "r²SCAN", "starting_structure": "a measured one from the Crystallography Open Database"}, "values": {"gap_slope_with_pressure_meV_per_GPa": -12.0, "gap_slope_with_log_volume_eV": 0.49, "least_direct_gap_slope_with_log_volume_eV": -2.46, "hydrostatic_bulk_modulus_GPa": 40.8}, "ground_state": {"method": "r²SCAN", "program": "dft", "energy_above_hull_meV_per_atom": 0, "band_gap_eV": 4.93, "magnetic_order": "none"}, "notes_on_the_results": {"notes": ["With 2% less and more volume (steps of 0.02 in ln V), and the shape and atoms relaxed, the pressure changes by +0.85 and −0.78 GPa, which is a bulk modulus of 40.8 GPa. Each 1% of volume changes a by 0.81%, b by −0.05% and c by 0.22%, and the angles too.", "The r²SCAN gap changes by −11 meV when squeezed and by +9 meV when stretched, so dE/d ln V is 0.49 eV and dE/dP is −12.0 meV per GPa.", "The least direct gap changes by +49 meV when squeezed and by −49 meV when stretched, so its dE/d ln V is −2.46 eV and its dE/dP is 60.3 meV per GPa.", "A slope of under 1 eV in the volume is within the method's error, so even its sign is unsure."]}, "run_times": {"this_property": ["r²SCAN relaxation in a fixed cell, 7 runs (28 atoms, 96 k-points): from 16 s (2 steps) to 40 s (7 steps) on 16 vCPUs (AMD EPYC), summing to 3.4 min.", "r²SCAN single point with band energies, 3 runs (28 atoms, 30 k-points): from 10 s (bands at 34 k-points) to 15 s (bands at 56 k-points) on 16 vCPUs (AMD EPYC), summing to 35 s.", "Together these used 64 vCPU-minutes."]}}